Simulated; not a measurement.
{"formula": "Hf3AlN", "space_group": "Cmcm", "property": "Raman spectrum", "method": {"name": "harmonic modes at Γ, from force constants by perturbation theory in r²SCAN", "program": "The DFT code, with our own scripts for the modes and their symmetries", "known_error": "In our tests on 8 metals, half of 23 measured Raman lines were met within 2.1%, but three were 13 to 15% off."}, "notes": ["The lines' areas aren't calculated.", "The k-points can move a metal's low modes far: in our tests a denser mesh raised one by half in one metal, and made a large imaginary one real in another.", "The values leave out spin–orbit coupling."], "caution": "Some of these results are doubtful; see the notes after them.", "values": {"lines_allowed_by_symmetry": 12, "strongest_line_cm-1": null, "strongest_line_percent_of_area": null, "strongest_line_efficiency_1e-9_per_cm_per_sr": null, "total_efficiency_1e-9_per_cm_per_sr": null, "lines": [{"frequency_cm-1": 93, "symmetry": "Ag", "kinetic_energy_and_motion": "Hf 100%"}, {"frequency_cm-1": 105, "symmetry": "B1g", "kinetic_energy_and_motion": "Hf 96%"}, {"frequency_cm-1": 114, "symmetry": "Ag", "kinetic_energy_and_motion": "Hf 94%"}, {"frequency_cm-1": 121, "symmetry": "B2g", "kinetic_energy_and_motion": "Hf 100%"}, {"frequency_cm-1": 121, "symmetry": "B3g", "kinetic_energy_and_motion": "Hf 99%"}, {"frequency_cm-1": 130, "symmetry": "B3g", "kinetic_energy_and_motion": "Hf 100%"}, {"frequency_cm-1": 133, "symmetry": "B1g", "kinetic_energy_and_motion": "Hf 100%"}, {"frequency_cm-1": 170, "symmetry": "Ag", "kinetic_energy_and_motion": "Hf 100%"}, {"frequency_cm-1": 180, "symmetry": "B3g", "kinetic_energy_and_motion": "Hf 98%"}, {"frequency_cm-1": 277, "symmetry": "B1g", "kinetic_energy_and_motion": "Al 95%"}, {"frequency_cm-1": 321, "symmetry": "Ag", "kinetic_energy_and_motion": "Al 94%"}, {"frequency_cm-1": 331, "symmetry": "B3g", "kinetic_energy_and_motion": "Al 97%"}], "optical_modes_by_where_symmetry_allows_them": {"Raman": "4Ag + 3B1g + B2g + 4B3g", "infrared": "5B1u + 5B2u + 3B3u", "neither Raman nor infrared": "2Au"}}, "structure": {"cell": {"a": 3.308, "b": 11.345, "c": 8.856}, "sites": [["Hf", "4c", 0, 0.0434, 0.25], ["Hf", "8f", 0, 0.3714, 0.0421], ["Al", "4c", 0, 0.7468, 0.25], ["N", "4a", 0, 0, 0]], "relaxed_in": "r²SCAN", "starting_structure": "a calculated one from the Materials Project"}, "ground_state": {"method": "r²SCAN", "program": "dft", "energy_above_hull_meV_per_atom": 0, "magnetic_order": "none"}, "notes_on_the_results": {"notes": ["In r²SCAN the crystal has no gap, so any laser would be in resonance.", "A separate calculation of its harmonic spectrum, by frozen waves, found no imaginary mode at its own wavevectors."]}, "run_times": {"this_property": ["r²SCAN DFPT Γ-point phonons with their ground state (10 atoms, 600 k-points): 27 min on 16 vCPUs (AMD EPYC)."]}}